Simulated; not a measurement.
{"formula": "CaCo2O4", "space_group": "I4_1/a", "property": "refractive index and optical absorption", "method": {"name": "r²SCAN+U by independent particles, moved to HSE06's gap, without excitons, local fields, phonons or spin–orbit coupling", "program": "dft", "known_error": "We have no test on magnets, and in our tests on 54 other crystals with direct gaps over 1.2 eV, it missed the refractive index measured below the gap by 3% on average."}, "notes": ["In a magnet one shift for all transitions is crude, and those within an ion's own shell, which colour many such crystals, are missing.", "The onsets share the error of HSE06's gap. In our tests on 44 magnetic insulators of 3d metals, HSE06 missed the measured gap, mostly an edge of absorption, by 0.7 eV on average, and was usually too wide.", "The remaining notes are on the crystal's structure and ground state.", "In our tests on oxides, the gap in r²SCAN with a U missed measured ones by 0.5 eV on average, and was about as often too wide as too narrow.", "r²SCAN+U can choose the wrong magnetic order, or give one to a crystal that really has none."], "caution": "The crystal's structure or ground state is in some doubt; see the notes after the results.", "values": {"refractive_index_at_long_wavelengths": 2.34, "electronic_permittivity": 5.5, "refractive_index_at_589_nm": 2.51, "refractive_index_at_589_nm_by_polarisation": {"across c": 2.33, "along c": 2.82}, "birefringence_at_long_wavelengths": 0.385, "birefringence_at_589_nm": 0.492, "abbe_number": 9.8, "onset_of_direct_absorption_at_1_per_μm_eV": 3.17, "onset_above_band_gap_eV": 0.23, "onset_of_direct_absorption_at_10_per_μm_eV": 3.39, "direct_absorption_at_589_nm_per_μm": 0, "efficiency_of_an_ideal_solar_cell_0.5_μm_thick_by_direct_absorption_percent": 3.0}, "structure": {"origin_choice": 2, "cell": {"a": 5.696, "c": 9.538}, "sites": [["Ca", "4a", 0, 0.25, 0.125], ["Co", "8d", 0, 0, 0.5], ["O", "16f", 0.1335, 0.0246, 0.3217]], "relaxed_in": "r²SCAN+U (U = 2.3 eV on Co)", "starting_structure": "a calculated one from the Materials Project"}, "ground_state": {"method": "r²SCAN+U", "program": "dft", "energy_above_hull_meV_per_atom": 103, "magnetic_order": "antiferromagnetic"}, "notes_on_the_results": {"notes": ["Every transition is moved up by 1.29 eV, which makes the least direct gap 3.06 eV, as in HSE06. The band gap in HSE06 is 2.94 eV, and without phonons nothing is absorbed between the two.", "The transition across r²SCAN+U's least direct gap, at Γ, is forbidden or nearly so: its Kane energy 2|p|²/m is under 0.01 eV. The first transition at that point whose mean Kane energy is 1 eV or more lies 3.04 eV higher.", "Some polarisation reaches 1 per μm at 3.14 eV, and at 3.33 eV all of them do, a spread of 0.19 eV. By axis, it is first reached at 3.14 eV across c and 3.33 eV along c.", "Up to 10 eV, the mean ε₂, smoothed by 0.1 eV, has peaks of 8.3 at 3.8 eV and 5.4 at 6.7 eV.", "Sunlight (AM1.5G) offers 2.2 mA/cm² above the band gap of 2.94 eV, of which a film 500 nm thick on a mirror, with no reflection at its front, absorbs 1.2 by direct transitions. With only the radiative loss of a perfect absorber with that gap, a film's efficiency would be 3.0%.", "The remaining notes are on the crystal's structure and ground state.", "The crystal lies 103 meV per atom above another structure of this formula, one from the Materials Project in space group Pmmn.", "Another structure of this formula, one from the Materials Project in space group Pnma, lies 64 meV per atom below the crystal."]}, "run_times": {"this_property": ["HSE06 single point with band energies (14 atoms, 4×4×4 k-mesh, bands at 3 k-points, spin-polarised): 69 s on 16 vCPUs (AMD EPYC).", "r²SCAN+U single point with independent-particle optics (14 atoms, 245 k-points, 135 bands, k·p interpolation between the k-points, spin-polarised): 1.7 min on 16 vCPUs (Intel Xeon).", "r²SCAN+U single point with independent-particle optics (14 atoms, 245 k-points, 1 k-point for the optics, 50 empty bands, spin-polarised): 55 s on 16 vCPUs (Intel Xeon).", "Together these used 60 vCPU-minutes."]}}